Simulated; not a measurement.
{"formula": "KH", "space_group": "Fm-3m", "property": "point defect", "of": {"defect": "H vacancy"}, "method": {"name": "DD-RSH-CAM supercell at one k-point, with the atoms held where r²SCAN left them after a search in PBEsol, and corrected for its size", "program": "VASP 6.6.1, with our DFT code for the band gap and the permittivities, and pydefect 0.10.1 for the correction", "known_error": "Seven anion vacancies' levels were 0.2 eV from measured ones on average."}, "notes": ["Charges from +1 to −1 were calculated, in a supercell of 54 atoms whose images lie 12.0 Å apart. There, at one mean-value k-point, away from Γ, VASP relaxed six defect structures with PBEsol, and then, with r²SCAN, the best at each charge that the defect held. A relaxation stops, often at its first step in the second functional, once it is predicted to gain under 4 meV more in the first or 8 meV in the second, and that gain is counted. One that runs out of steps may have up to 50 meV left. The size correction (after Kumagai and Oba) uses a static permittivity of 7.1.", "The remaining notes are on the crystal's structure and ground state.", "The gap in r²SCAN is typically 20 to 30% too narrow, by our tests."], "caution": "The crystal's structure or ground state is in some doubt; see the notes after the results.", "structure": {"cell": {"a": 5.658}, "sites": [["K", "4a", 0, 0, 0], ["H", "4b", 0.5, 0.5, 0.5]], "relaxed_in": "r²SCAN", "starting_structure": "a measured one from the Crystallography Open Database"}, "values": {"host_band_gap_eV": 6.46, "stable_charges": [1, 0, -1], "transition_levels": [{"charges": "+1/0", "above_valence_band_eV": 4.06, "below_conduction_band_eV": 2.41}, {"charges": "0/-1", "above_valence_band_eV": 5.61, "below_conduction_band_eV": 0.86}]}, "ground_state": {"method": "r²SCAN", "program": "our DFT code", "energy_above_hull_meV_per_atom": 0, "magnetic_order": "none"}, "repeats": [{"of": "the study of a defect in DD-RSH-CAM", "report": ["Our DFT code repeated one DD-RSH-CAM run for each charge that counts, on the structure that was picked from VASP's runs, with its own PAW files. Counting from the valence-band top, it has (+1/0) at 4.09 eV (4.06 eV); (0/−1) at 5.63 eV (5.61 eV). VASP's values are in brackets. The gap, the step from the supercell's k-point to the true valence-band top and the permittivity weren't repeated. Our DFT code's orbitals weren't examined, so VASP's runs decide which states count."], "run_times": {"this_calculation": ["Our DFT code, DD-RSH-CAM single point, 4 runs (1 k-point): from 91 s (54 atoms) to 4.0 min (53 atoms, spin-polarised) on 16 vCPUs, summing to 9.5 min.", "pydefect, finite-size charge corrections, 2 runs: 2 s each on 4 vCPUs (Intel Xeon).", "Our DFT code, r²SCAN single point with band energies (2 atoms, 7×7×7 k-mesh, bands at 26 k-points): 3 s on 4 vCPUs (Intel Xeon).", "Together these used 2.5 vCPU-hours."]}}], "notes_on_the_results": {"notes": ["VASP then ran DD-RSH-CAM on three of the defect's structures and on the perfect cell, with the atoms held. Those are the states that were stable in r²SCAN or might become so, and the hybrid hasn't tested any other charge. The valence-band top is the perfect cell's highest level, moved by r²SCAN's step from its k-point to the true top, and the gap of 6.5 eV is DD-RSH-CAM's by our DFT code. DD-RSH-CAM's share of exact exchange falls from 100% at short range to 39% at long range, which is the inverse of the crystal's electronic permittivity, and is half way between at 0.4 Å.", "As the Fermi level rises through the gap, the defect's charge goes from +1 to 0, then −1. (+1/0) lies 4.06 eV above the valence-band top and 2.41 eV below the conduction-band bottom. (0/−1) lies 5.61 eV above the valence-band top and 0.86 eV below the conduction-band bottom.", "Counting from the valence-band top, the study from r²SCAN's energies, in HSE06's gap of 4.5 eV, has (+1/0) at 2.79 eV; (0/−1) at 4.38 eV. That puts (+1/0) 1.70 eV and (0/−1) 0.12 eV below HSE06's conduction-band bottom.", "At a charge of +1, its 6 nearest K (at first 2.83 Å away) move about 0.2 Å outwards. At a charge of 0, with one unpaired electron and 88% of the atoms' spin on six K, its 6 nearest K (at first 2.83 Å away) move about 0.1 Å outwards. At a charge of −1, its 6 nearest K (at first 2.83 Å away) move about 0.05 Å outwards.", "The remaining notes are on the crystal's structure and ground state.", "Learned potentials relaxed some other structures of this formula and put them higher, and DFT didn't calculate them, so one may still be lower."]}, "run_times": {"this_property": ["Our DFT code, r²SCAN DFPT permittivity and Born charges with their ground state (2 atoms, 6×6×6 k-mesh, further k-points of its own for the field's response): 8 s on 4 vCPUs (AMD EPYC).", "Our DFT code, RPA@r²SCAN dielectric matrix at one q-point with its ground state (2 atoms, 2×2×2 k-mesh, 406 empty bands, 150 eV screening cutoff): 3 s on 4 vCPUs (AMD EPYC).", "Our DFT code, DD-RSH-CAM single point (2 atoms, 5×5×5 k-mesh): 4 s on 16 vCPUs (AMD EPYC).", "Our DFT code, DD-RSH-CAM's screened stand-in single point with band energies (2 atoms, 5×5×5 k-mesh, bands at 1 k-point): 11 s on 16 vCPUs (AMD EPYC).", "Our DFT code, r²SCAN single point, 2 runs (2 atoms): 2 s (9×9×9 k-mesh) and 4 s (6×6×6 k-mesh) on 4 vCPUs.", "Our DFT code, HSE06 single point with band energies (2 atoms, 5×5×5 k-mesh, bands at 1 k-point): 2 s on 16 vCPUs (Intel Xeon).", "Our DFT code, r²SCAN single point with band energies (2 atoms, 7×7×7 k-mesh, bands at 4 k-points): 6 s on 4 vCPUs (Intel Xeon).", "Our DFT code, r²SCAN DFPT Γ-point phonons, permittivity and Born charges with their ground state (2 atoms, 6×6×6 k-mesh, further k-points of its own for the field's response): 10 s on 4 vCPUs (Intel Xeon).", "pydefect, finite-size charge corrections, 7 runs: 2 to 3 s each on 4 vCPUs (AMD EPYC), summing to 18 s.", "Its runs, timed or not, include those on the perfect crystal, and the semilocal search for the defect's structures."]}}